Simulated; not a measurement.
{"formula": "Tl4SrCl6", "space_group": "R-3c", "property": "electric field gradients and quadrupole couplings", "method": {"name": "r²SCAN+rVV10", "program": "dft", "known_error": "In our tests on 74 crystals, 83 quadrupole couplings of various elements lay typically 10% from the measured ones, and within 25% four times in five, though small ones can be far off."}, "notes": ["The gradients are for atoms at rest. Vzz is the tensor's principal value of largest size. A coupling is the size of eQVzz/h, for the isotope's tabulated quadrupole moment Q (Stone, IAEA, INDC(NDS)-0833, 2021). A site's number counts its element's sites in the structure's order.", "Spin–orbit coupling is left out, which can move the gradients at and beside Tl. In our tests it moved some heavy elements' by next to nothing, and Bi's in Bi₂Se₃ by over half.", "We haven't compared a gradient at Tl1 and Tl2 with measurement, so the known error doesn't cover it.", "The remaining notes are on the crystal's structure and ground state.", "Without spin–orbit coupling, the gap in r²SCAN+rVV10 of a halide of Tl or Pb is typically about 10% too narrow.", "With spin–orbit coupling a gap in r²SCAN+rVV10 is usually too narrow, so it needn't be nearer the real one than the gap without."], "values": {"sites": {"Tl1": {"Vzz_1e21_V_per_m2": -8.02, "asymmetry": 0.0}, "Tl2": {"Vzz_1e21_V_per_m2": -1.96, "asymmetry": 0.17}, "Sr": {"Vzz_1e21_V_per_m2": -0.087, "asymmetry": 0.0, "isotope": "87Sr", "quadrupole_coupling_size_MHz": 0.642, "highest_NQR_line_MHz": 0.107}, "Cl": {"Vzz_1e21_V_per_m2": 1.43, "asymmetry": 0.59, "Vzz_axis": "at 58° to its shortest bond (to Sr)", "isotope": "35Cl", "quadrupole_coupling_size_MHz": 2.82, "highest_NQR_line_MHz": 1.49}}}, "structure": {"cell": {"a": 12.363, "c": 15.342}, "sites": [["Tl", "6a", 0, 0, 0.25], ["Tl", "18e", 0.3718, 0, 0.25], ["Sr", "6b", 0, 0, 0], ["Cl", "36f", 0.0342, 0.2019, 0.3919]], "relaxed_in": "r²SCAN+rVV10", "starting_structure": "a calculated one from the Alexandria database"}, "ground_state": {"method": "r²SCAN+rVV10", "program": "dft", "energy_above_hull_meV_per_atom": 55, "magnetic_order": "none"}, "notes_on_the_results": {"notes": ["By Löwdin's projections, Cl's p orbital along the axis of Vzz holds 1.80 electrons, and the two across it 1.83 each on average. These counts move charge from anions to cations, so they compare only between sites with like neighbours, and to about 0.03 electron. In our tests an imbalance of under 0.2 electron followed the gradient poorly."]}, "run_times": {"this_property": ["r²SCAN+rVV10 single point with electric field gradients (22 atoms, 54 k-points): 12 s on 16 vCPUs (Intel Xeon).", "r²SCAN+rVV10 single point (22 atoms, 54 k-points): 20 s on 16 vCPUs (Intel Xeon).", "Together these used 8.5 vCPU-minutes."]}}